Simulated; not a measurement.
{"formula": "NaLaSiS4", "space_group": "P2_1", "property": "electric field gradients and quadrupole couplings", "method": {"name": "r²SCAN", "program": "dft", "known_error": "In our tests on 74 crystals, 83 quadrupole couplings of various elements lay typically 10% from the measured ones, and within 25% four times in five, though small ones can be far off."}, "notes": ["The gradients are for atoms at rest. Vzz is the tensor's principal value of largest size. A coupling is the size of eQVzz/h, for the isotope's tabulated quadrupole moment Q (Stone, IAEA, INDC(NDS)-0833, 2021). A site's number counts its element's sites in the structure's order.", "The remaining notes are on the crystal's structure and ground state.", "The gap in r²SCAN is typically 20 to 30% too narrow, by our tests."], "values": {"sites": {"Na": {"Vzz_1e21_V_per_m2": 0.4, "asymmetry": 0.22, "Vzz_axis": "at 83° to its shortest bond (to S)", "isotope": "23Na", "quadrupole_coupling_size_MHz": 1.01, "highest_NQR_line_MHz": 0.512}, "La": {"Vzz_1e21_V_per_m2": -6.9, "asymmetry": 0.68, "isotope": "139La", "quadrupole_coupling_size_MHz": 34.4, "highest_NQR_line_MHz": 7.01}, "Si": {"Vzz_1e21_V_per_m2": -1.19, "asymmetry": 0.35}, "S1": {"Vzz_1e21_V_per_m2": 10.5, "asymmetry": 0.19, "isotope": "33S", "quadrupole_coupling_size_MHz": 17.7, "highest_NQR_line_MHz": 8.9}, "S2": {"Vzz_1e21_V_per_m2": 8.84, "asymmetry": 0.2, "isotope": "33S", "quadrupole_coupling_size_MHz": 14.8, "highest_NQR_line_MHz": 7.47}, "S3": {"Vzz_1e21_V_per_m2": 8.38, "asymmetry": 0.07, "isotope": "33S", "quadrupole_coupling_size_MHz": 14.1, "highest_NQR_line_MHz": 7.04}, "S4": {"Vzz_1e21_V_per_m2": 8.16, "asymmetry": 0.11, "isotope": "33S", "quadrupole_coupling_size_MHz": 13.7, "highest_NQR_line_MHz": 6.86}}}, "structure": {"cell": {"a": 6.557, "b": 6.665, "c": 8.042, "beta": 105.15}, "sites": [["Na", "2a", 0.2461, 0, 0.4451], ["La", "2a", 0.273, 0.9697, 0.9473], ["Si", "2a", 0.2729, 0.4414, 0.2002], ["S", "2a", 0.0672, 0.4202, 0.3593], ["S", "2a", 0.1095, 0.4118, 0.9337], ["S", "2a", 0.4616, 0.7054, 0.2402], ["S", "2a", 0.4958, 0.7097, 0.7487]], "relaxed_in": "r²SCAN", "starting_structure": "a guess, made by putting other elements into another crystal's structure, and relaxing or resizing it with learned potentials"}, "ground_state": {"method": "r²SCAN", "program": "dft", "energy_above_hull_meV_per_atom": 0, "magnetic_order": "none"}, "run_times": {"this_property": ["r²SCAN single point with electric field gradients (14 atoms, 120 k-points): 9 s on 16 vCPUs (AMD EPYC)."]}}